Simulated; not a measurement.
{"formula": "ScGa2MoO6", "space_group": "C2/c", "property": "band gap", "method": {"name": "HSE06, without phonons or spin–orbit coupling", "program": "dft", "known_error": "In our one test on a magnet of a 4d or 5d metal HSE06's gap was about 2 eV wider than the measured one, and in 44 magnetic insulators of 3d metals it missed by 0.7 eV on average."}, "notes": ["Excitations within a partly filled d shell can absorb light far below this gap.", "An atomic sphere holds only a third to three quarters of a 4d or 5d ion's spin.", "Coordinates of k are in the reciprocal axes of the conventional cell.", "The remaining notes are on the crystal's structure and ground state.", "The gap in r²SCAN+U may be too narrow, but a U on Mo or W can also open a gap in a crystal that is really a metal.", "r²SCAN+U can choose the wrong magnetic order, or give one to a crystal that really has none."], "caution": "Some of these results are doubtful; see the notes after them.", "structure": {"cell": {"a": 9.707, "b": 9.162, "c": 5.419, "beta": 100.09}, "sites": [["Sc", "4e", 0, 0.0979, 0.25], ["Ga", "8f", 0.1907, 0.4101, 0.3021], ["Mo", "4e", 0, 0.729, 0.25], ["O", "8f", 0.1135, 0.0892, 0.6226], ["O", "8f", 0.1161, 0.2536, 0.1195], ["O", "8f", 0.1355, 0.4249, 0.6126]], "relaxed_in": "r²SCAN+U (U = 2.7 eV on Mo)", "starting_structure": "a calculated one from the Alexandria database"}, "values": {"band_gap_eV": 2.76, "gap_type": "indirect", "valence_top_at": "zone-boundary point k = (1, 0, −0.5)", "conduction_bottom_at": "Γ", "least_direct_gap_eV": 2.95, "least_direct_gap_at": "Γ", "sizes_of_the_largest_moments_within_atomic_spheres_μB": {"Mo": 1.76}}, "ground_state": {"method": "r²SCAN+U", "program": "dft", "energy_above_hull_meV_per_atom": 13, "band_gap_eV": 2.59, "magnetic_order": "antiferromagnetic"}, "notes_on_the_results": {"notes": ["HSE06 can hold up moments and open a false gap in a compound of a 4d or 5d metal that is really a metal, as many ruthenates and molybdates are."]}, "run_times": {"this_property": ["HSE06 single point with band energies (20 atoms, 36 k-points, bands at 4 k-points, spin-polarised): 84 s on 16 vCPUs (AMD EPYC).", "PBEsol+U single point (20 atoms, 12 k-points, spin-polarised): 12 s on 4 vCPUs (AMD EPYC).", "HSE06 single point (20 atoms, 36 k-points, spin-polarised): 2.0 min on 16 vCPUs (AMD EPYC).", "Together these used 55 vCPU-minutes."]}}